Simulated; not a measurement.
{"formula": "Hf2ZrIrN", "space_group": "Cmcm", "property": "electric field gradients and quadrupole couplings", "method": {"name": "r²SCAN", "program": "dft", "known_error": "These runs use's own PAW data, which differ from the ground state's."}, "notes": ["The gradients are for atoms at rest. Vzz is the tensor's principal value of largest size. A coupling is the size of eQVzz/h, for the isotope's tabulated quadrupole moment Q (Stone, IAEA, INDC(NDS)-0833, 2021).", "Spin–orbit coupling is left out, which can move the gradients at and beside Hf and Ir. In our tests it moved some heavy elements' by next to nothing, and Bi's in Bi₂Se₃ by over half."], "caution": "Some of these results are doubtful; see the notes after them.", "values": {"sites": {"Hf": {"Vzz_1e21_V_per_m2": 12.0, "asymmetry": 0.6, "isotope": "177Hf", "quadrupole_coupling_size_MHz": 975, "highest_NQR_line_MHz": 201}, "Zr": {"Vzz_1e21_V_per_m2": 5.72, "asymmetry": 0.09, "isotope": "91Zr", "quadrupole_coupling_size_MHz": 24.3, "highest_NQR_line_MHz": 7.29}, "Ir": {"Vzz_1e21_V_per_m2": 39.3, "asymmetry": 0.5, "Vzz_axis": "along a", "isotope": "191Ir", "quadrupole_coupling_size_MHz": 776, "highest_NQR_line_MHz": 404}, "N": {"Vzz_1e21_V_per_m2": -0.55, "asymmetry": 0.93, "isotope": "14N", "quadrupole_coupling_size_MHz": 0.272, "highest_NQR_line_MHz": 0.267}}}, "structure": {"cell": {"a": 3.262, "b": 11.473, "c": 8.829}, "sites": [["Hf", "8f", 0, 0.3692, 0.0578], ["Zr", "4c", 0, 0.0549, 0.25], ["Ir", "4c", 0, 0.7482, 0.25], ["N", "4a", 0, 0, 0]], "relaxed_in": "r²SCAN", "starting_structure": "a calculated one, made by putting other elements into a structure from the Materials Project or the Crystallography Open Database and relaxing it with the learned potential PET-OMat"}, "ground_state": {"method": "r²SCAN", "program": "dft", "energy_above_hull_meV_per_atom": 8, "magnetic_order": "none"}, "notes_on_the_results": {"notes": ["By Löwdin's projections in the DFT code, Ir's d orbitals hold 7.92 electrons, and dxy + dx²−y² − (dxz + dyz)/2 − dz² is +0.01, with z along the axis of Vzz. These counts move charge from anions to cations, so they compare only between sites with like neighbours, and to about 0.03 electron. A positive imbalance makes Vzz more positive, but uneven p orbitals, which aren't counted, often outweigh it.", "The gradient at Ir is less sure than the known error says.", "At Hf, Zr and N, a coarser mesh of k-points may change the gradient by up to a quarter, or by 0.04 × 10²¹ V/m² where it is small.", "Where the asymmetry is near 1, Vzz's sign and axis say little."]}, "run_times": {"this_property": ["r²SCAN single point with electric field gradients (10 atoms, 2,430 k-points): 27 s on 16 vCPUs (Intel Xeon).", "r²SCAN single point with electric field gradients on a coarser k-mesh as a check (10 atoms, 1,176 k-points): 41 s on 4 vCPUs (Intel Xeon).", "r²SCAN single point (10 atoms, 600 k-points): 49 s on 4 vCPUs (AMD EPYC).", "Together these used 13 vCPU-minutes."]}}